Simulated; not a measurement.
{"material": "amorphous SiO₂/largely crystalline HfO₂ with an oxide layer of 50% Mg and 50% Y", "family": "dipole layers between amorphous silica and largely crystalline hafnia", "design": {"dopant": "Mg", "codopant": "Y", "share": 50}, "added_cations_1e14_per_cm2": {"Mg": 3.63, "Y": 3.63}, "method": "Learned potentials made this structure. NEP89 quenched the two films, and PET-MAD relaxed them, and then, with every mass set to 25 u, melted the middle of the stack at 5000 K, held it at 3200 K for 4.5 ps, cooled it to 1400 K in 9 ps and then to 100 K, and relaxed it. r²SCAN at 500 eV (PAW, Γ point, dipole correction) then relaxed it for up to 12 steps, towards 0.12 eV/Å. Atoms tagged 0 stayed where the potentials put them, and those tagged 2 moved as one body. The undoped stacks' and crystalline oxides' values were calculated beforehand in the DFT code, with the same PAW files. A threshold shift is the vacuum step of a blank, which is the same stack with a layer of HfO₂, less this stack's.", "check_against_measurements": "This method missed its check: for six elements, differences between mean shifts were 0.32 V off, where 0.25 was allowed and predicting no change gives 0.44. That supports a large change's direction, and not its size. The other quantities are unchecked. Measured with Y alone, in other stacks: −0.14 V for 0.1 nm of its oxide, and −0.22 V for 0.7 nm (Zheng et al., IEEE Transactions on Electron Devices, 2022).", "limits": "There is no silicon channel, gate metal or fixed charge, and the layer was put at the interface by hand. The potentials have no explicit long-range electrostatics. PET-MAD's energies favour large dipoles more than r²SCAN's do, so it probably exaggerates differences between layers. The slab's free faces can set its gap. The melt's height is fixed by an assumed volume for each oxide, which the added thickness mostly repeats.", "note": "This is one small glass. Its step scatters from glass to glass by 0.6 to 1.2 V, depending on the layer, so only the mean of many is a prediction. A state's shares are as the DFT code divides it among the atoms, and another division would give other shares.", "zero_of_the_shifts": "The blank only adds HfO₂ to HfO₂, which should shift nothing, yet its vacuum step lies 0.26 ± 0.05 V from that of the stack with no layer, for an unknown cause. So the zero of these shifts is unsure by about that much, and those from the blank were mostly more negative than the measured ones.", "threshold_shift_of_all_cells_V": {"mean": -0.422, "standard_error": 0.072, "cells": 128, "mean_from_the_stack_with_no_layer": -0.158}, "r2SCAN": {"vacuum_step_hafnia_less_silica_eV": -0.431, "slab_gap_eV": 3.716, "highest_filled_state_shares": {"O": 0.91, "Si": 0.0, "Hf": 0.03, "Y": 0.03, "Mg": 0.02}, "lowest_empty_state_shares": {"O": 0.65, "Si": 0.26, "Hf": 0.03, "Y": 0.05, "Mg": 0.02}, "threshold_shift_V": -0.596, "largest_force_left_eV_per_angstrom": 0.618, "dopants": {"Mg": {"effective_coordination_number": 4.24, "oxygen_bond_angstrom": 2.032, "share_of_its_oxygens_on_Si": 0.38, "share_of_its_oxygens_on_Hf": 0.62}, "Y": {"effective_coordination_number": 5.05, "oxygen_bond_angstrom": 2.252, "share_of_its_oxygens_on_Si": 0.61, "share_of_its_oxygens_on_Hf": 0.61}}, "Si_O_Si_bridges": 39, "oxygens_on_one_Si": 17, "O_O_bonds": 0}, "structure_from_the_learned_potentials": {"cell_angstrom": [10.5, 10.5, 29.0], "elements": "O Si O Si O O O O O O Si O Si O O O O Si O Si O O O Si O O Si O O O O Si Si Si O O Si O Si O O O O O O O Si Si Si O Si O Si Si O Si O O O O Si O Si Si O O O O O O Si O O Hf O O O O O O O Hf O O Hf O O Hf Hf Hf Hf O O O O O Hf O O O O O Hf O Hf Hf Hf O Hf O Hf Hf O O O Hf O Hf Hf O O O O Hf O O O O O O Hf O O Hf O O Hf O O Hf Hf O O O O O O O Y Y O Mg Mg Mg Y O O O O Mg O Y", "tags": "100011000101101101011011100110011111000111001110001001111000010000000100112112122211122211122211212112212121122112112112212212222112221121122211111111111111111111", "positions_angstrom": [[6.238, 0.718, 10.093], [8.499, 0.38, 6.663], [6.005, 5.307, 8.255], [9.253, 5.872, 7.198], [8.257, 6.177, 10.829], [4.812, 10.239, 16.116], [2.183, 1.842, 8.444], [8.112, 10.235, 8.106], [0.698, 2.908, 6.524], [6.904, 8.618, 9.358], [9.8, 2.844, 7.371], [0.642, 6.464, 11.257], [0.992, 2.219, 9.638], [5.594, 0.103, 7.637], [7.248, 4.411, 12.659], [9.346, 3.766, 11.312], [1.512, 9.627, 8.113], [5.183, 0.881, 11.377], [10.091, 1.973, 8.707], [8.2, 7.68, 9.611], [4.4, 4.216, 9.948], [7.318, 10.379, 5.651], [7.032, 3.792, 10.074], [5.987, 0.739, 16.505], [6.006, 1.528, 12.57], [7.854, 5.862, 6.366], [1.434, 7.113, 6.349], [0.515, 10.092, 14.384], [2.885, 8.448, 10.038], [1.994, 0.681, 6.083], [9.397, 4.352, 7.737], [2.051, 10.158, 13.801], [10.126, 2.721, 12.328], [3.342, 3.394, 10.853], [2.047, 9.582, 12.256], [4.576, 9.879, 11.591], [5.011, 2.874, 6.448], [5.503, 6.865, 6.148], [4.252, 7.87, 6.156], [9.26, 8.353, 10.631], [3.663, 7.44, 12.292], [0.447, 1.795, 11.185], [9.069, 6.907, 8.462], [4.816, 9.271, 5.44], [2.804, 8.957, 14.631], [6.259, 6.838, 14.612], [9.757, 7.101, 11.578], [2.5, 8.381, 8.504], [2.096, 2.129, 6.839], [8.59, 2.023, 6.641], [3.312, 8.836, 11.551], [5.71, 4.23, 5.867], [5.738, 3.947, 9.132], [0.747, 4.827, 14.571], [9.373, 7.267, 13.115], [7.931, 4.516, 11.197], [9.159, 1.952, 13.39], [1.685, 7.072, 7.968], [0.053, 6.23, 6.23], [9.991, 10.393, 6.357], [1.025, 9.971, 6.582], [5.138, 3.189, 14.782], [6.66, 10.376, 8.819], [6.28, 5.552, 6.654], [3.852, 8.416, 7.623], [5.303, 1.534, 5.566], [3.381, 3.003, 6.414], [5.571, 2.79, 7.993], [1.128, 8.597, 5.754], [3.223, 4.168, 12.26], [5.718, 0.02, 6.014], [2.946, 6.941, 5.663], [1.069, 10.475, 19.967], [8.175, 8.988, 17.595], [6.377, 9.162, 21.74], [4.041, 7.087, 15.969], [2.858, 4.967, 17.937], [6.375, 3.915, 21.742], [1.177, 5.053, 19.911], [8.128, 3.589, 23.552], [8.127, 8.84, 23.553], [4.625, 5.029, 22.035], [2.641, 1.123, 13.914], [1.21, 7.543, 19.606], [9.672, 1.392, 19.27], [9.876, 9.163, 21.737], [1.134, 1.147, 23.5], [8.126, 10.278, 22.027], [1.13, 3.645, 17.776], [2.863, 1.148, 19.355], [6.853, 2.7, 14.051], [9.879, 1.188, 21.546], [4.628, 1.147, 23.499], [2.873, 3.916, 21.742], [8.922, 8.956, 15.81], [1.521, 3.876, 15.654], [4.628, 10.277, 22.028], [3.904, 7.774, 18.517], [1.124, 3.587, 23.56], [9.791, 10.412, 17.829], [1.407, 8.167, 16.798], [6.376, 6.439, 21.55], [2.876, 7.693, 23.132], [8.118, 5.47, 19.879], [2.876, 2.44, 23.127], [4.495, 3.694, 18.159], [9.877, 2.442, 23.128], [6.106, 4.981, 17.752], [0.815, 9.123, 18.468], [1.122, 8.84, 23.554], [1.126, 5.028, 22.034], [10.042, 6.169, 19.434], [8.091, 0.042, 19.929], [2.879, 1.193, 21.54], [5.644, 2.062, 17.415], [2.87, 6.384, 19.401], [4.622, 3.587, 23.556], [6.389, 6.234, 19.338], [3.451, 8.79, 16.719], [9.879, 3.912, 21.741], [8.119, 1.15, 23.497], [8.01, 2.498, 18.968], [1.132, 6.4, 23.504], [1.125, 10.279, 22.027], [9.479, 7.914, 18.61], [2.881, 6.443, 21.548], [2.875, 9.167, 21.745], [9.876, 6.439, 21.55], [8.128, 6.399, 23.505], [6.776, 7.539, 17.882], [6.345, 1.22, 19.42], [6.374, 1.19, 21.541], [4.628, 8.837, 23.553], [6.377, 7.691, 23.132], [4.632, 0.079, 19.857], [10.035, 2.349, 17.084], [9.877, 7.695, 23.129], [0.97, 2.387, 19.356], [4.642, 5.304, 19.882], [6.374, 2.442, 23.125], [8.128, 5.029, 22.032], [4.626, 6.396, 23.509], [2.495, 10.227, 17.945], [4.672, 2.596, 19.738], [0.551, 3.737, 13.292], [10.028, 5.678, 15.18], [2.925, 2.44, 17.716], [9.975, 4.899, 17.9], [7.999, 5.819, 14.238], [3.135, 3.096, 14.221], [6.814, 10.483, 17.724], [5.76, 6.477, 16.437], [4.403, 7.444, 14.118], [8.439, 3.683, 17.283], [0.41, 7.845, 14.887], [1.748, 5.992, 14.034], [3.92, 1.869, 10.975], [7.151, 1.084, 15.382], [1.863, 3.523, 10.155], [2.275, 5.967, 12.147], [7.812, 3.908, 15.383], [9.515, 0.783, 15.465]]}, "structure_after_r2SCAN": {"cell_angstrom": [10.5, 10.5, 29.0], "elements": "O Si O Si O O O O O O Si O Si O O O O Si O Si O O O Si O O Si O O O O Si Si Si O O Si O Si O O O O O O O Si Si Si O Si O Si Si O Si O O O O Si O Si Si O O O O O O Si O O Hf O O O O O O O Hf O O Hf O O Hf Hf Hf Hf O O O O O Hf O O O O O Hf O Hf Hf Hf O Hf O Hf Hf O O O Hf O Hf Hf O O O O Hf O O O O O O Hf O O Hf O O Hf O O Hf Hf O O O O O O O Y Y O Mg Mg Mg Y O O O O Mg O Y", "tags": "100011000101101101011011100110011111000111001110001001111000010000000100112112122211122211122211212112212121122112112112212212222112221121122211111111111111111111", "positions_angstrom": [[6.234, 0.722, 10.099], [8.499, 0.38, 6.663], [6.005, 5.307, 8.255], [9.253, 5.872, 7.198], [8.222, 6.223, 10.731], [4.994, 9.696, 15.757], [2.183, 1.842, 8.444], [8.112, 10.235, 8.106], [0.698, 2.908, 6.524], [6.919, 8.626, 9.385], [9.8, 2.844, 7.371], [0.884, 6.548, 10.985], [0.982, 2.192, 9.611], [5.594, 0.103, 7.637], [7.425, 4.494, 12.627], [9.379, 3.78, 11.117], [1.512, 9.627, 8.113], [5.117, 0.922, 11.329], [10.091, 1.973, 8.707], [8.196, 7.645, 9.632], [4.338, 4.197, 9.847], [7.318, 10.379, 5.651], [6.992, 3.806, 10.109], [5.977, 0.418, 16.114], [5.789, 1.758, 12.51], [7.854, 5.862, 6.366], [1.434, 7.113, 6.349], [0.582, 9.948, 14.471], [2.902, 8.538, 10.017], [1.994, 0.681, 6.083], [9.397, 4.352, 7.737], [2.117, 10.001, 13.887], [10.076, 2.702, 12.16], [3.306, 3.338, 10.741], [2.057, 9.518, 12.3], [4.577, 9.91, 11.623], [5.011, 2.874, 6.448], [5.503, 6.865, 6.148], [4.252, 7.87, 6.156], [9.348, 8.386, 10.513], [3.702, 7.412, 12.182], [0.422, 1.705, 11.111], [9.069, 6.907, 8.462], [4.816, 9.271, 5.44], [2.82, 8.695, 14.606], [6.183, 6.628, 14.198], [10.052, 7.217, 11.399], [2.5, 8.381, 8.504], [2.096, 2.129, 6.839], [8.59, 2.023, 6.641], [3.332, 8.843, 11.541], [5.71, 4.23, 5.867], [5.738, 3.947, 9.132], [0.78, 4.618, 14.378], [9.707, 7.302, 12.926], [7.982, 4.584, 11.126], [9.05, 2.022, 13.238], [1.685, 7.072, 7.968], [0.053, 6.23, 6.23], [9.991, 10.393, 6.357], [1.025, 9.971, 6.582], [5.112, 3.563, 14.72], [6.66, 10.376, 8.819], [6.28, 5.552, 6.654], [3.852, 8.416, 7.623], [5.303, 1.534, 5.566], [3.381, 3.003, 6.414], [5.571, 2.79, 7.993], [1.128, 8.597, 5.754], [3.278, 4.066, 12.166], [5.718, 0.02, 6.014], [2.946, 6.941, 5.663], [0.911, 10.049, 19.563], [8.063, 8.507, 17.168], [6.189, 8.687, 21.348], [4.152, 6.64, 15.77], [2.712, 4.599, 17.583], [6.186, 3.441, 21.35], [0.995, 4.642, 19.487], [7.939, 3.114, 23.161], [7.939, 8.366, 23.161], [4.437, 4.555, 21.643], [2.821, 0.918, 14.007], [1.076, 7.188, 19.362], [9.495, 0.962, 18.868], [9.688, 8.689, 21.345], [0.945, 0.672, 23.108], [7.937, 9.804, 21.635], [0.962, 3.352, 17.57], [2.73, 0.715, 18.99], [6.855, 2.906, 13.936], [9.691, 0.714, 21.154], [4.439, 0.672, 23.108], [2.685, 3.442, 21.35], [8.84, 8.082, 15.423], [1.435, 3.562, 15.426], [4.439, 9.802, 21.636], [4.156, 7.229, 18.466], [0.936, 3.112, 23.168], [9.753, 10.005, 17.329], [1.674, 7.477, 16.735], [6.188, 5.965, 21.158], [2.687, 7.218, 22.74], [7.902, 5.146, 19.455], [2.687, 1.966, 22.735], [4.314, 3.279, 17.922], [9.688, 1.968, 22.736], [5.972, 4.478, 17.495], [0.741, 8.702, 18.102], [0.934, 8.366, 23.162], [0.938, 4.553, 21.643], [9.816, 5.835, 19.089], [7.93, -0.426, 19.526], [2.69, 0.719, 21.148], [5.412, 1.608, 17.08], [2.678, 5.992, 19.05], [4.434, 3.112, 23.164], [6.054, 5.936, 18.901], [3.691, 8.268, 16.674], [9.691, 3.438, 21.349], [7.931, 0.676, 23.105], [7.821, 2.094, 18.71], [0.944, 5.925, 23.112], [0.937, 9.805, 21.635], [9.413, 7.583, 18.24], [2.692, 5.968, 21.156], [2.686, 8.693, 21.353], [9.688, 5.964, 21.158], [7.94, 5.924, 23.114], [6.73, 7.108, 17.467], [6.215, 0.765, 19.055], [6.186, 0.715, 21.149], [4.439, 8.362, 23.161], [6.189, 7.216, 22.74], [4.508, -0.412, 19.43], [9.778, 2.062, 16.829], [9.688, 7.221, 22.737], [0.758, 1.968, 19.025], [4.402, 4.789, 19.521], [6.186, 1.967, 22.733], [7.94, 4.554, 21.641], [4.438, 5.922, 23.118], [2.47, 9.763, 17.596], [4.491, 2.098, 19.431], [0.605, 3.625, 13.052], [10.115, 5.503, 14.984], [2.728, 2.068, 17.435], [9.811, 4.579, 17.564], [8.149, 6.196, 14.176], [3.167, 2.97, 14.086], [6.981, 10.242, 17.224], [5.678, 5.282, 15.614], [4.457, 7.398, 13.998], [8.106, 3.578, 17.243], [0.642, 7.566, 14.795], [1.848, 5.752, 13.889], [3.819, 1.791, 10.794], [7.032, 1.081, 15.029], [1.798, 3.53, 10.119], [2.407, 5.889, 12.021], [7.589, 4.173, 15.312], [9.428, 0.676, 15.269]]}, "run_times": ["melt and quench of 2 cells with the learned potential PET-MAD, 64 runs (162 atoms): 3,751 to 5,517 s each on 4 vCPUs (AMD EPYC).", "r²SCAN relaxation, 128 runs (162 atoms): 134 to 1,151 s each on 16 vCPUs (AMD EPYC, Intel Xeon).", "HSE06 single point, 4 runs (162 atoms): 426 to 586 s each on 16 vCPUs (AMD EPYC)."]}